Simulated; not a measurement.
{"formula": "C8H4N4O2Pb", "space_group": "C222_1", "property": "Seebeck coefficient against doping and temperature", "of": {"carriers": "electrons"}, "method": {"name": "Boltzmann equation at a constant relaxation time, on HSE06's bands with spin–orbit coupling, as our own script fitted them to its levels and r²SCAN's", "program": "The DFT code and BoltzTraP2 26.3.1", "known_error": "In our only tests with gaps over 1 eV in r²SCAN, on three oxides and TiCoSb, whose gaps reach 2.2 eV, it fell short of all 14 measured coefficients, typically by a third. Our checks add no k-points between the lines that a note describes, so a value can occasionally be off by several times what they show, above all where many bands cross near an edge, as in a supercell."}, "notes": ["Each mass is that of one parabolic band with as many electrons and the same conductivity or Seebeck coefficient.", "The values without an axis are for grains of all orientations side by side.", "While one sign of carrier conducts, the coefficient depends on how the relaxation time changes with energy, and not on its length. The second set of values has scattering in proportion to the density of states, which in doped crystals missed measurements by more, nearly always falling short, and sometimes had the wrong sign.", "The highest power factor is sought among the dopings of 10¹⁷ to 10²¹ per cm³ that give the coefficient the carriers' own sign, and leave the Fermi level within 0.5 eV of the gap.", "Doping only moves the Fermi level in the static crystal's bands, which is crude at 10²¹ per cm³. Phonon drag and polarons are left out, and whether the crystal can be so doped or so heated isn't calculated.", "The remaining notes are on the crystal's structure and ground state.", "The gap in r²SCAN+rVV10 is typically 20 to 30% too narrow, by our tests."], "caution": "Some of these results are doubtful; see the notes after them.", "structure": {"cell": {"a": 7.006, "b": 17.06, "c": 7.329}, "sites": [["Pb", "4b", 0, 0.0617, 0.25], ["C", "4b", 0, 0.56, 0.25], ["C", "4b", 0, 0.6455, 0.25], ["C", "4b", 0, 0.8087, 0.25], ["C", "4b", 0, 0.8954, 0.25], ["C", "8c", 0.1072, 0.3134, 0.6201], ["C", "8c", 0.1064, 0.2322, 0.62], ["O", "8c", 0.0164, 0.0672, 0.6018], ["N", "8c", 0.092, 0.4407, 0.2617], ["N", "8c", 0.1544, 0.485, 0.7287], ["H", "8c", 0.1837, 0.3456, 0.5154], ["H", "8c", 0.1905, 0.1999, 0.5209]], "relaxed_in": "r²SCAN+rVV10", "starting_structure": "a measured one from the Crystallography Open Database"}, "values": {"net_doping_per_cm3": [1e+18, 1e+19, 1e+20, 1e+21], "seebeck_coefficient_microvolt_per_K": {"300 K": [-712, -513, -314, -115], "600 K": [-758, -559, -360, -159], "900 K": [-787, -589, -390, -190]}, "seebeck_coefficient_with_scattering_by_density_of_states_microvolt_per_K": {"300 K": [-684, -486, -288, -97], "600 K": [-774, -576, -379, -192], "900 K": [-868, -669, -472, -288]}, "seebeck_coefficient_by_axis_microvolt_per_K": {"a": {"300 K": [-727, -529, -331, -133], "600 K": [-771, -573, -374, -173], "900 K": [-800, -602, -403, -204]}, "b": {"300 K": [-692, -493, -294, -90], "600 K": [-742, -544, -345, -144], "900 K": [-781, -583, -384, -188]}, "c": {"300 K": [-729, -531, -332, -131], "600 K": [-766, -567, -368, -165], "900 K": [-785, -587, -388, -185]}}, "conductivity_over_relaxation_time_1e18_per_ohm_m_s": {"300 K": [0.0028, 0.028, 0.27, 2.1], "600 K": [0.0015, 0.015, 0.15, 1.3], "900 K": [0.0011, 0.011, 0.1, 0.92]}, "conductivity_over_relaxation_time_by_axis_1e18_per_ohm_m_s": {"a": {"300 K": [0.0016, 0.015, 0.15, 1.3], "600 K": [0.00096, 0.0095, 0.094, 0.83], "900 K": [0.00071, 0.0071, 0.07, 0.64]}, "b": {"300 K": [0.0038, 0.038, 0.37, 2.6], "600 K": [0.0018, 0.018, 0.17, 1.4], "900 K": [0.0012, 0.012, 0.12, 1.0]}, "c": {"300 K": [0.0029, 0.029, 0.29, 2.5], "600 K": [0.0018, 0.018, 0.18, 1.5], "900 K": [0.0013, 0.013, 0.13, 1.1]}}, "fermi_level_above_the_conduction_band_bottom_eV": {"300 K": [-0.17, -0.11, -0.05, 0.02], "600 K": [-0.38, -0.27, -0.15, -0.02], "900 K": [-0.61, -0.43, -0.25, -0.06]}, "conductivity_mass_in_electron_masses": {"300 K": [10, 10, 10, 13], "600 K": [19, 19, 19, 22], "900 K": [27, 27, 27, 31]}, "seebeck_mass_in_electron_masses": {"300 K": [5.4, 5.4, 5.3, 4.3], "600 K": [3.9, 3.9, 3.8, 3.3], "900 K": [3.2, 3.2, 3.2, 2.9]}, "highest_power_factor_over_relaxation_time_1e10_W_per_m_K2_s": {"300 K": 3.8, "600 K": 3.4, "900 K": 3.3}, "doping_at_that_power_factor_per_cm3": {"300 K": 4e+20, "600 K": 6e+20, "900 K": 9e+20}, "seebeck_coefficient_at_that_power_factor_microvolt_per_K": {"300 K": -198, "600 K": -200, "900 K": -200}, "gap_of_these_bands_eV": 4.53}, "ground_state": {"method": "r²SCAN+rVV10", "program": "dft", "energy_above_hull_meV_per_atom": 242, "magnetic_order": "none"}, "notes_on_the_results": {"notes": ["The electrons are so heavy that they may hop rather than move in bands, which the calculation assumes.", "The bands are r²SCAN's, corrected by a fit to HSE06's own levels at 48 k-points. Near the edges the fit misses a point that is left out of it by about 7 meV, on average.", "The bands have a gap of 4.53 eV, against a gap of 3.68 eV in r²SCAN with spin–orbit coupling.", "Within 0.3 eV of their bottom, the conduction bands have minima at the zone-boundary point k = (0, 1, 0) (one valley), at the zone-boundary point k = (0.5, 0.5, 0.5) (one valley, 0.09 eV higher) and at the zone-boundary point k = (0, 1, 0) (one valley, 0.28 eV higher). Here k is in the reciprocal axes of the conventional cell. Valleys with a barrier of under 15 meV between them count as one. Where two bands cross, the interpolation can make the crossing look like a valley.", "The sums count the calculated bands' states within 1.2 eV of the band edges, with BoltzTraP2's limit on the Fermi function's argument (fd._FD_XMAX) set to 60. For the second set, our script finds the mean squared velocity at each energy in bins of 0.005 meV, on up to eight randomly shifted k-meshes.", "BoltzTraP2 interpolated the bands from 145 k-points that symmetry leaves distinct, and misses further points near the edges by about 3 meV. The crystal's lattice planes lie up to 8.5 Å apart, so each k-point near a band edge was put on a line of 16 across the zone, at right angles to those planes. As a check, the sums were repeated with lines of half as many, and with a Fourier series that is smoother from one line to the next, each time with other random shifts. That changes the given tables of Seebeck coefficients and conductivities by 2% or less, with a coefficient's size taken as at least 86 μV/K and at most 500.", "The remaining notes are on the crystal's structure and ground state.", "Its volume ends 5% smaller than in the measured structure from which it began."]}, "run_times": {"this_property": ["r²SCAN single point (38 atoms, 24 k-points): 16 s on 4 vCPUs (AMD EPYC).", "r²SCAN single point (38 atoms, 96 k-points): 15 s on 16 vCPUs (AMD EPYC).", "r²SCAN single point with band energies, 4 runs (38 atoms, 24 k-points): from 12 s (bands at 10 k-points) to 24 s (bands at 41 k-points) on 16 vCPUs (AMD EPYC), summing to 72 s.", "r²SCAN+SOC single point with band energies, 5 runs (38 atoms, 24 k-points): from 14 s (bands at 8 k-points) to 4.3 min (bands at 82 k-points) on 16 vCPUs, summing to 6.1 min.", "Gaussian-process model of a hybrid's correction to the bands, 4 runs: 1 to 3 s each on 4 vCPUs (Intel Xeon), summing to 8 s.", "HSE06+SOC single point with band energies, 6 runs (38 atoms, 15 k-points, light settings): from 71 s (bands at 6 k-points) to 6.8 min (bands at 9 k-points) on 32 vCPUs, summing to 19 min.", "r²SCAN+SOC single point with band energies, 2 runs (38 atoms, 24 k-points): 97 s (bands at 48 k-points) and 2.1 min (bands at 49 k-points) on 16 vCPUs (Intel Xeon).", "BoltzTraP2, band interpolation and Boltzmann transport, 3 runs (38 atoms, 34 bands): from 28 s to 36 s (both of those: 145 irreducible k-points) on 4 vCPUs (Intel Xeon), summing to 96 s.", "BoltzTraP2, band interpolation and search for valleys (38 atoms, 34 bands, 54 irreducible k-points): 2 s on 4 vCPUs (Intel Xeon).", "Together these used 13 vCPU-hours."]}}